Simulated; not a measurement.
{"material": "Ti₂AlN on CdS(10-10)", "family": "semiconductors under one contact", "design": {"semiconductor": "CdS", "face": "(10-10)", "contact": "Ti2AlN"}, "name": "Ti₂AlN on CdS(10-10)", "semiconductor": "CdS", "semiconductor_face": "(10-10)", "contact": "Ti2AlN", "contact_structure": "MAX phase", "contact_space_group": "P6_3/mmc", "spin": "none, so any magnetic order is left out", "terminating_element": null, "segregated_element": null, "method": "Periodic cells of alternating semiconductor and contact, each with two interfaces and its own orientation of the contact, which takes the strain. The learned potential PET-MAD chose each cell's endings and arrangement. Our DFT code then relaxed all but the semiconductor's middle in r²SCAN (PAW, 480 eV). A barrier joins r²SCAN's Fermi level to the bulk's HSE06 band edges through the electrostatic potential in that middle, with spin–orbit coupling in the valence edge. It and the interface energy are means of the cell's two interfaces. The interface energy is against the bulk semiconductor and the strained contact, whose strain energy is the learned potential's, at the chemical potentials given, which are in the middle of any range that is left free, and against the pure element for any added atoms. That with no reservoir has each cell at the potentials that favour it least, of those that the two crystals allow. A relaxation has settled once its forces are under 0.12 eV/Å and the next step promises under 0.03 eV, or once they are under 0.35 eV/Å and two steps have gained under 0.03 eV.", "check_against_measurements": {"summary": "The calculated electron barriers were compared with 84 published values, for cleanly laid metals and a few silicides on 16 semiconductors, and their difference between two semiconductors under one contact was 0.42 eV off (root mean square), or 0.38 eV without two partly finished cases. Diamond, SiC, GaN and ZnO were then set aside, as their barriers had been 0.6 to 1.2 eV off in separate checks of changing the contact, and on the other eleven it was 0.30 eV off, against 0.58 eV for predicting none, with barriers that were 0.16 eV too low on average, and nearly 0.4 eV on ZnS, ZnTe and CdTe. The difference between two contacts on one III–V crystal was worse than predicting none, and so was that between two nitrides or other such compounds on Si or Ge. On Ge, counting a later comparison, six of the seven contacts that were calculated under 0.35 eV measure 0.49 to 0.60. The ordered alloys, InAs, GaSb, AlSb, AlP, BP, BAs, BeTe, CdSe, the polar faces of CdS, compound contacts on any of these but Si and Ge, hole barriers, interface energies and the effect of changing the face are unchecked.", "properties": {"electron barrier": {"bar": "missed, with an error in a change of 0.42 eV, against a bar of 0.40 and 1.50 for predicting no change, once two partly finished cases are counted", "least_change_taken_as_resolved": "0.45 eV"}}, "failed": {"a barrier's change between two contacts on one III–V crystal": "an error in a change of 0.22 eV, against a bar of 0.40 and 0.17 for predicting no change", "a barrier's change between two nitrides or other such compounds on Si or Ge": "an error in a change of 0.36 eV, against a bar of 0.40 and 0.26 for predicting no change"}}, "notes": ["every interface is clean and at 0 K; the search lets the outer 3 to 4 Å of each crystal mix, which for a reactive metal can take up most or all of the contact, as that may be only 11 Å thick", "the search is short and can miss the lowest arrangement, and the barriers have no image lowering or band bending", "the k-mesh is shifted to leave out the zone's centre, so states at a band's very edge aren't sampled; a negative barrier means that the Fermi level lies in the band, and its size is rough", "VASP supplied the band edges' small steps from the k-mesh to the true extrema, and the spin–orbit shift"], "caution": "Some of these results are doubtful; see the notes after them.", "electron_barrier_eV": 0.1, "hole_barrier_eV": 2.06, "hse06_band_gap_eV": 2.16, "interface_energy_J_per_m2": -1.29, "interface_energy_with_no_reservoir_J_per_m2": 0.9, "values_are": "means over the cells", "cells_without_a_result": 0, "barrier_standard_error_eV": 0.18, "barrier_standard_error_is": "from these cells' scatter", "chemical_potentials_against_the_elements_eV": {"Cd": -0.81, "S": -0.81, "Ti": -0.86, "Al": -1.73, "N": -1.73}, "cells": [{"contact_face": "(0001)", "contact_strains_percent": [5.9, -0.6], "area_angstrom2": 56.5, "formula": "Al21Cd27N28S32Ti56", "electron_barrier_eV": 0.28, "hole_barrier_eV": 1.88, "interface_energy_J_per_m2": -1.31, "rough_electron_barriers_at_the_semiconductors_upper_and_lower_faces_from_the_field_in_its_middle_eV": [-0.03, 0.59], "k_mesh": [4, 4, 1], "largest_force_eV_per_angstrom": 0.098, "relaxation_settled": true, "thickest_mixed_layer_angstrom": 0.0, "contact_atoms": 105, "contact_atoms_over_3.6_angstrom_from_the_semiconductors": 78, "structure_from_the_learned_potential": {"lattice_angstrom": [[4.17, 6.778, 0.0], [-4.17, 6.778, 0.0], [-0.255, 1.275, 50.097]], "species": ["Ti", "Ti", "Ti", "Ti", "Ti", "Ti", "Ti", "N", "N", "N", "N", "N", "N", "N", "Ti", "Ti", "Ti", "Ti", "Ti", "Ti", "Ti", "S", "S", "S", "S", "S", "Cd", "Cd", "S", "Cd", "S", "S", "Cd", "Cd", "Cd", "Cd", "S", "S", "Cd", "S", "Cd", "S", "Cd", "S", "Cd", "S", "Cd", "S", "Cd", "S", "Cd", "S", "Cd", "S", "Cd", "S", "Cd", "S", "Cd", "S", "Cd", "S", "Cd", "S", "Cd", "S", "Cd", "S", "Cd", "S", "S", "S", "Cd", "Cd", "Cd", "Cd", "S", "S", "S", "S", "Ti", "Ti", "Ti", "Ti", "Ti", "Ti", "Ti", "N", "N", "N", "N", "N", "N", "N", "Ti", "Ti", "Ti", "Ti", "Ti", "Ti", "Ti", "Al", "Al", "Al", "Al", "Al", "Al", "Al", "Ti", "Ti", "Ti", "Ti", "Ti", "Ti", "Ti", "N", "N", "N", "N", "N", "N", "N", "Ti", "Ti", "Ti", "Ti", "Ti", "Ti", "Ti", "Al", "Al", "Al", "Al", "Al", "Al", "Al", "Ti", "Ti", "Ti", "Ti", "Ti", "Ti", "Ti", "N", "N", "N", "N", "N", "N", "N", "Ti", "Ti", "Ti", "Ti", "Ti", "Ti", "Ti", "Al", "Al", "Al", "Al", "Al", "Al", "Al"], "cartesian_positions_angstrom": [[-0.142, 3.708, -17.802], [-1.9, 8.526, -17.784], [-2.511, 5.652, -17.781], [1.051, 9.496, -17.781], [3.465, 7.579, -17.78], [0.464, 6.61, -17.775], [2.869, 4.676, -17.777], [1.059, 4.995, -16.695], [-1.921, 4.019, -16.672], [0.478, 2.092, -16.672], [-0.71, 9.832, -16.658], [1.662, 7.877, -16.657], [-0.11, 12.743, -16.654], [-1.309, 6.928, -16.644], [1.647, 3.353, -15.625], [-1.35, 2.374, -15.533], [0.568, 11.114, -15.535], [2.252, 6.318, -15.531], [-0.737, 5.322, -15.514], [-3.105, 7.248, -15.452], [-0.124, 8.24, -15.436], [3.465, 7.513, -13.878], [-2.472, 5.605, -13.874], [1.102, 9.526, -13.872], [0.558, 6.42, -13.868], [-1.926, 8.778, -13.855], [-0.119, 3.55, -13.286], [0.021, 6.54, -11.125], [-0.011, 4.028, -10.93], [0.026, 12.617, -10.83], [-2.121, 7.557, -10.32], [2.15, 7.564, -10.292], [-1.689, 10.166, -10.22], [1.684, 10.15, -10.216], [-2.083, 6.801, -7.851], [2.081, 6.799, -7.838], [2.106, 4.221, -7.798], [-2.118, 4.225, -7.798], [-0.006, 3.396, -6.643], [0.002, 0.841, -6.622], [-0.005, 10.158, -6.59], [-0.004, 7.602, -6.626], [0.0, 0.003, -4.214], [0.0, 11.004, -4.214], [0.0, 6.781, -4.214], [0.0, 4.226, -4.214], [2.085, 3.392, -3.01], [-2.085, 7.615, -3.01], [-2.085, 3.392, -3.01], [2.085, 7.615, -3.01], [-2.085, 6.781, -0.602], [-2.085, 4.226, -0.602], [2.085, 6.781, -0.602], [2.085, 4.226, -0.602], [0.0, 10.169, 0.602], [0.0, 7.615, 0.602], [0.0, 3.392, 0.602], [0.0, 0.837, 0.602], [0.0, 6.781, 3.01], [0.0, 4.226, 3.01], [0.0, 0.003, 3.01], [0.0, 11.004, 3.01], [-2.085, 3.392, 4.214], [2.085, 7.615, 4.214], [2.085, 3.392, 4.214], [-2.085, 7.615, 4.214], [2.123, 6.672, 6.503], [2.027, 4.16, 6.679], [-1.98, 6.702, 6.601], [-2.156, 4.171, 6.729], [0.026, 0.789, 7.615], [0.11, 7.666, 7.654], [-0.059, 3.334, 7.849], [-0.101, 10.22, 8.024], [0.704, 6.884, 9.932], [3.735, 7.21, 9.981], [-0.93, 11.138, 10.452], [0.121, 3.347, 10.498], [-2.198, 5.252, 10.526], [-1.607, 8.2, 10.552], [1.413, 4.644, 12.129], [-0.464, 9.493, 12.197], [-1.528, 3.732, 12.211], [0.237, 12.364, 12.212], [0.833, 1.77, 12.225], [-1.052, 6.59, 12.24], [2.025, 7.527, 12.332], [1.409, 9.171, 13.332], [0.816, 6.264, 13.386], [-0.983, 11.1, 13.413], [3.797, 7.23, 13.416], [0.231, 3.373, 13.422], [-2.166, 5.289, 13.452], [-1.577, 8.207, 13.454], [0.816, 10.757, 14.486], [-0.358, 4.995, 14.498], [0.212, 7.891, 14.494], [-0.973, 2.085, 14.502], [2.6, 5.929, 14.507], [-2.791, 6.915, 14.517], [-2.175, 9.83, 14.525], [-1.587, 3.697, 16.724], [-0.978, 6.604, 16.728], [-0.383, 9.505, 16.728], [0.786, 1.766, 16.732], [0.201, 12.398, 16.727], [1.393, 4.674, 16.73], [1.988, 7.576, 16.724], [0.812, 10.786, 18.944], [-2.763, 6.914, 18.939], [-2.166, 9.819, 18.94], [-0.977, 2.074, 18.94], [2.6, 5.947, 18.94], [-0.379, 4.978, 18.943], [0.218, 7.882, 18.942], [-2.165, 5.298, 20.07], [-1.57, 8.202, 20.07], [-0.974, 11.107, 20.071], [0.218, 3.361, 20.071], [3.793, 7.234, 20.07], [0.814, 6.266, 20.071], [1.409, 9.17, 20.073], [-1.566, 3.68, 21.201], [-0.972, 6.584, 21.2], [-0.376, 9.488, 21.201], [0.816, 1.743, 21.199], [0.221, 12.394, 21.2], [1.413, 4.648, 21.2], [2.008, 7.552, 21.201], [0.834, 10.769, 23.41], [-2.741, 6.896, 23.41], [-2.146, 9.801, 23.41], [-0.953, 2.055, 23.41], [2.621, 5.927, 23.41], [-0.358, 4.96, 23.41], [0.238, 7.864, 23.41], [-1.567, 3.676, 25.619], [-0.972, 6.58, 25.62], [-0.376, 9.485, 25.618], [0.816, 1.74, 25.619], [0.219, 12.39, 25.619], [1.411, 4.644, 25.62], [2.007, 7.548, 25.619], [-2.166, 5.295, 26.75], [-1.57, 8.2, 26.748], [-0.975, 11.105, 26.749], [0.216, 3.36, 26.75], [3.791, 7.232, 26.749], [0.812, 6.263, 26.751], [1.408, 9.168, 26.748], [0.81, 10.785, 27.876], [-2.765, 6.912, 27.877], [-2.168, 9.816, 27.878], [-0.977, 2.07, 27.878], [2.598, 5.944, 27.88], [-0.381, 4.975, 27.882], [0.215, 7.88, 27.876], [-1.593, 3.691, 30.093], [-0.997, 6.61, 30.094], [-0.394, 9.504, 30.095], [0.799, 1.76, 30.096], [0.202, 12.411, 30.096], [1.403, 4.662, 30.093], [1.991, 7.571, 30.097]]}, "structure_relaxed_in_r2scan": {"lattice_angstrom": [[4.17, 6.778, 0.0], [-4.17, 6.778, 0.0], [-0.237, 1.276, 50.119]], "species": ["Ti", "Ti", "Ti", "Ti", "Ti", "Ti", "Ti", "N", "N", "N", "N", "N", "N", "N", "Ti", "Ti", "Ti", "Ti", "Ti", "Ti", "Ti", "S", "S", "S", "S", "S", "Cd", "Cd", "S", "Cd", "S", "S", "Cd", "Cd", "Cd", "Cd", "S", "S", "Cd", "S", "Cd", "S", "Cd", "S", "Cd", "S", "Cd", "S", "Cd", "S", "Cd", "S", "Cd", "S", "Cd", "S", "Cd", "S", "Cd", "S", "Cd", "S", "Cd", "S", "Cd", "S", "Cd", "S", "Cd", "S", "S", "S", "Cd", "Cd", "Cd", "Cd", "S", "S", "S", "S", "Ti", "Ti", "Ti", "Ti", "Ti", "Ti", "Ti", "N", "N", "N", "N", "N", "N", "N", "Ti", "Ti", "Ti", "Ti", "Ti", "Ti", "Ti", "Al", "Al", "Al", "Al", "Al", "Al", "Al", "Ti", "Ti", "Ti", "Ti", "Ti", "Ti", "Ti", "N", "N", "N", "N", "N", "N", "N", "Ti", "Ti", "Ti", "Ti", "Ti", "Ti", "Ti", "Al", "Al", "Al", "Al", "Al", "Al", "Al", "Ti", "Ti", "Ti", "Ti", "Ti", "Ti", "Ti", "N", "N", "N", "N", "N", "N", "N", "Ti", "Ti", "Ti", "Ti", "Ti", "Ti", "Ti", "Al", "Al", "Al", "Al", "Al", "Al", "Al"], "cartesian_positions_angstrom": [[-0.146, 3.709, -17.792], [-1.918, 8.513, -17.791], [-2.525, 5.643, -17.793], [1.043, 9.496, -17.793], [3.456, 7.576, -17.791], [0.469, 6.61, -17.777], [2.866, 4.679, -17.795], [1.045, 4.992, -16.675], [-1.958, 4.019, -16.648], [0.478, 2.101, -16.652], [-0.732, 9.821, -16.666], [1.654, 7.866, -16.639], [-0.118, 12.747, -16.664], [-1.32, 6.922, -16.639], [1.691, 3.37, -15.578], [-1.344, 2.363, -15.529], [0.485, 11.122, -15.503], [2.261, 6.26, -15.502], [-0.759, 5.324, -15.498], [-3.11, 7.256, -15.437], [-0.125, 8.242, -15.43], [3.465, 7.505, -13.858], [-2.487, 5.598, -13.857], [1.09, 9.526, -13.863], [0.539, 6.411, -13.843], [-1.917, 8.74, -13.832], [-0.108, 3.524, -13.245], [0.025, 6.533, -11.172], [-0.008, 4.024, -10.869], [0.03, 12.672, -10.913], [-2.11, 7.559, -10.318], [2.149, 7.559, -10.286], [-1.672, 10.173, -10.23], [1.676, 10.145, -10.217], [-2.084, 6.799, -7.865], [2.086, 6.791, -7.844], [2.109, 4.226, -7.79], [-2.126, 4.232, -7.789], [-0.008, 3.396, -6.654], [0.004, 0.842, -6.625], [-0.008, 10.157, -6.59], [-0.003, 7.602, -6.629], [0.0, 0.003, -4.214], [0.0, 11.004, -4.214], [0.0, 6.781, -4.214], [0.0, 4.226, -4.214], [2.085, 3.392, -3.01], [-2.085, 7.615, -3.01], [-2.085, 3.392, -3.01], [2.085, 7.615, -3.01], [-2.085, 6.781, -0.602], [-2.085, 4.226, -0.602], [2.085, 6.781, -0.602], [2.085, 4.226, -0.602], [0.0, 10.169, 0.602], [0.0, 7.615, 0.602], [0.0, 3.392, 0.602], [0.0, 0.837, 0.602], [0.0, 6.781, 3.01], [0.0, 4.226, 3.01], [0.0, 0.003, 3.01], [0.0, 11.004, 3.01], [-2.085, 3.392, 4.214], [2.085, 7.615, 4.214], [2.085, 3.392, 4.214], [-2.085, 7.615, 4.214], [2.105, 6.679, 6.511], [2.043, 4.171, 6.674], [-1.996, 6.72, 6.615], [-2.147, 4.195, 6.709], [0.009, 0.834, 7.568], [0.094, 7.719, 7.598], [-0.054, 3.37, 7.867], [-0.071, 10.26, 8.055], [0.725, 7.035, 9.917], [3.692, 7.242, 9.954], [-0.921, 11.132, 10.457], [0.15, 3.391, 10.5], [-2.206, 5.238, 10.546], [-1.633, 8.168, 10.563], [1.432, 4.649, 12.137], [-0.413, 9.465, 12.188], [-1.551, 3.68, 12.186], [0.231, 12.361, 12.202], [0.819, 1.758, 12.217], [-1.023, 6.576, 12.233], [2.036, 7.521, 12.33], [1.408, 9.149, 13.329], [0.82, 6.254, 13.372], [-0.972, 11.082, 13.403], [3.802, 7.221, 13.401], [0.247, 3.365, 13.405], [-2.16, 5.273, 13.442], [-1.568, 8.191, 13.442], [0.825, 10.745, 14.487], [-0.355, 4.974, 14.489], [0.223, 7.871, 14.511], [-0.964, 2.075, 14.506], [2.608, 5.923, 14.509], [-2.777, 6.9, 14.51], [-2.159, 9.82, 14.513], [-1.6, 3.715, 16.719], [-1.007, 6.614, 16.724], [-0.414, 9.519, 16.722], [0.775, 1.775, 16.725], [0.179, 12.409, 16.72], [1.371, 4.678, 16.724], [1.967, 7.584, 16.721], [0.827, 10.787, 18.925], [-2.748, 6.917, 18.925], [-2.151, 9.822, 18.927], [-0.961, 2.076, 18.926], [2.615, 5.948, 18.923], [-0.365, 4.982, 18.93], [0.232, 7.886, 18.923], [-2.161, 5.295, 20.069], [-1.567, 8.198, 20.07], [-0.969, 11.104, 20.069], [0.222, 3.357, 20.069], [3.797, 7.231, 20.068], [0.818, 6.263, 20.069], [1.414, 9.167, 20.07], [-1.577, 3.67, 21.212], [-0.979, 6.576, 21.212], [-0.384, 9.479, 21.21], [0.808, 1.735, 21.212], [0.212, 12.385, 21.208], [1.404, 4.64, 21.21], [1.999, 7.544, 21.209], [0.855, 10.748, 23.418], [-2.717, 6.876, 23.418], [-2.118, 9.779, 23.418], [-0.931, 2.033, 23.418], [2.645, 5.908, 23.418], [-0.333, 4.939, 23.419], [0.264, 7.844, 23.418], [-1.577, 3.673, 25.624], [-0.982, 6.577, 25.624], [-0.385, 9.481, 25.626], [0.807, 1.736, 25.624], [0.21, 12.387, 25.626], [1.402, 4.64, 25.626], [1.998, 7.545, 25.625], [-2.162, 5.295, 26.767], [-1.567, 8.2, 26.768], [-0.97, 11.104, 26.766], [0.221, 3.36, 26.768], [3.796, 7.232, 26.768], [0.818, 6.263, 26.768], [1.413, 9.168, 26.767], [0.827, 10.791, 27.914], [-2.749, 6.916, 27.914], [-2.152, 9.823, 27.911], [-0.961, 2.078, 27.909], [2.617, 5.949, 27.916], [-0.365, 4.984, 27.913], [0.23, 7.886, 27.911], [-1.606, 3.716, 30.119], [-1.009, 6.622, 30.121], [-0.413, 9.519, 30.117], [0.778, 1.773, 30.116], [0.184, 12.425, 30.121], [1.372, 4.687, 30.126], [1.974, 7.58, 30.122]]}}, {"contact_face": "(0001)", "contact_strains_percent": [4.3, -3.7], "area_angstrom2": 84.8, "formula": "Al33Cd43N44S47Ti88", "electron_barrier_eV": -0.07, "hole_barrier_eV": 2.24, "interface_energy_J_per_m2": -1.27, "rough_electron_barriers_at_the_semiconductors_upper_and_lower_faces_from_the_field_in_its_middle_eV": [-0.14, -0.01], "depth_of_the_deepest_atom_whose_bonding_differs_from_the_bulks_angstrom": 4.0, "k_mesh": [4, 4, 1], "largest_force_eV_per_angstrom": 0.089, "relaxation_settled": true, "thickest_mixed_layer_angstrom": 0.0, "contact_atoms": 165, "contact_atoms_over_3.6_angstrom_from_the_semiconductors": 123, "structure_from_the_learned_potential": {"lattice_angstrom": [[4.17, 6.778, 0.0], [-8.341, 6.778, 0.0], [4.143, -0.024, 50.939]], "species": ["Ti", "Ti", "Ti", "Ti", "Ti", "Ti", "Ti", "Ti", "Ti", "Ti", "Ti", "N", "N", "N", "N", "N", "N", "N", "N", "N", "N", "N", "Ti", "Ti", "Ti", "Ti", "Ti", "Ti", "Ti", "Ti", "Ti", "Ti", "Ti", "S", "S", "S", "S", "S", "S", "Cd", "Cd", "Cd", "Cd", "Cd", "Cd", "S", "S", "S", "Cd", "Cd", "S", "Cd", "S", "Cd", "S", "Cd", "S", "Cd", "S", "Cd", "S", "Cd", "S", "Cd", "S", "Cd", "S", "Cd", "S", "Cd", "S", "Cd", "S", "Cd", "S", "Cd", "S", "Cd", "S", "Cd", "S", "Cd", "S", "Cd", "S", "Cd", "S", "Cd", "S", "Cd", "S", "Cd", "S", "Cd", "S", "Cd", "S", "S", "S", "Cd", "S", "Cd", "Cd", "Cd", "Cd", "Cd", "S", "S", "S", "S", "S", "S", "Cd", "Cd", "Cd", "Cd", "Cd", "Cd", "S", "S", "S", "S", "S", "Ti", "Ti", "Ti", "Ti", "Ti", "Ti", "Ti", "Ti", "Ti", "Ti", "Ti", "N", "N", "N", "N", "N", "N", "N", "N", "N", "N", "N", "Ti", "Ti", "Ti", "Ti", "Ti", "Ti", "Ti", "Ti", "Ti", "Ti", "Ti", "Al", "Al", "Al", "Al", "Al", "Al", "Al", "Al", "Al", "Al", "Al", "Ti", "Ti", "Ti", "Ti", "Ti", "Ti", "Ti", "Ti", "Ti", "Ti", "Ti", "N", "N", "N", "N", "N", "N", "N", "N", "N", "N", "N", "Ti", "Ti", "Ti", "Ti", "Ti", "Ti", "Ti", "Ti", "Ti", "Ti", "Ti", "Al", "Al", "Al", "Al", "Al", "Al", "Al", "Al", "Al", "Al", "Al", "Ti", "Ti", "Ti", "Ti", "Ti", "Ti", "Ti", "Ti", "Ti", "Ti", "Ti", "N", "N", "N", "N", "N", "N", "N", "N", "N", "N", "N", "Ti", "Ti", "Ti", "Ti", "Ti", "Ti", "Ti", "Ti", "Ti", "Ti", "Ti", "Al", "Al", "Al", "Al", "Al", "Al", "Al", "Al", "Al", "Al", "Al"], "cartesian_positions_angstrom": [[-5.093, 11.738, -14.819], [0.964, 3.13, -14.809], [-1.325, 1.307, -14.801], [-6.966, 6.826, -14.797], [0.563, 6.219, -14.782], [-2.439, 10.5, -14.749], [-4.699, 8.658, -14.742], [0.197, 9.29, -14.733], [-1.703, 4.37, -14.735], [-4.344, 5.599, -14.712], [-2.093, 7.43, -14.7], [-3.453, 11.954, -13.697], [0.348, 1.504, -13.704], [2.248, 6.414, -13.69], [-5.705, 10.111, -13.649], [-0.038, 4.574, -13.633], [-2.306, 2.727, -13.604], [-0.407, 7.63, -13.594], [-0.809, 10.726, -13.569], [-5.362, 7.026, -13.566], [-3.077, 8.878, -13.543], [-2.7, 5.806, -13.538], [3.91, 6.655, -12.609], [1.608, 4.793, -12.582], [-6.35, 8.548, -12.51], [-0.62, 2.907, -12.474], [1.259, 7.823, -12.455], [-6.031, 5.354, -12.423], [-4.057, 10.346, -12.422], [-3.349, 4.159, -12.417], [-1.384, 9.014, -12.402], [-1.02, 6.022, -12.367], [-3.748, 7.228, -12.301], [0.884, 6.076, -10.763], [0.404, 9.27, -10.74], [-4.47, 5.556, -10.692], [-4.856, 8.796, -10.684], [-3.847, 12.269, -10.677], [-2.023, 7.39, -10.668], [-0.903, 1.245, -10.157], [-1.682, 4.232, -10.111], [-2.193, 10.265, -10.046], [1.204, 3.257, -10.064], [2.058, 6.757, -8.009], [-2.051, 6.95, -7.931], [2.001, 4.18, -7.863], [-2.131, 10.764, -7.652], [-2.042, 4.397, -7.687], [-6.272, 6.472, -7.494], [-4.063, 3.344, -6.587], [0.048, 7.597, -6.677], [-4.362, 10.105, -6.568], [-4.185, 7.568, -6.696], [-0.0, 3.354, -6.566], [-0.006, 0.786, -6.646], [0.0, 6.781, -4.214], [0.0, 4.226, -4.214], [-4.17, 6.781, -4.214], [-4.17, 4.226, -4.214], [0.0, 0.003, -4.214], [-4.17, 11.004, -4.214], [-2.085, 3.392, -3.01], [2.085, 7.615, -3.01], [-2.085, 10.169, -3.01], [-2.085, 7.615, -3.01], [2.085, 3.392, -3.01], [-6.256, 7.615, -3.01], [2.085, 6.781, -0.602], [2.085, 4.226, -0.602], [-2.085, 6.781, -0.602], [-2.085, 4.226, -0.602], [-6.256, 6.781, -0.602], [-2.085, 11.004, -0.602], [0.0, 3.392, 0.602], [0.0, 0.837, 0.602], [-4.17, 3.392, 0.602], [0.0, 7.615, 0.602], [-4.17, 10.169, 0.602], [-4.17, 7.615, 0.602], [0.0, 0.003, 3.01], [-4.17, 11.004, 3.01], [0.0, 6.781, 3.01], [0.0, 4.226, 3.01], [-4.17, 6.781, 3.01], [-4.17, 4.226, 3.01], [2.085, 3.392, 4.214], [-6.256, 7.615, 4.214], [-2.085, 3.392, 4.214], [2.085, 7.615, 4.214], [-2.085, 10.169, 4.214], [-2.085, 7.615, 4.214], [-6.285, 6.742, 6.568], [-2.09, 10.974, 6.652], [2.065, 6.761, 6.589], [2.074, 4.206, 6.656], [-2.074, 6.73, 6.571], [-2.079, 4.18, 6.666], [-4.178, 7.628, 7.676], [-0.01, 0.815, 7.773], [-0.006, 10.119, 7.824], [-0.019, 7.57, 7.806], [0.01, 3.367, 7.874], [-4.181, 10.175, 7.854], [-4.229, 6.718, 9.982], [-8.311, 6.709, 10.127], [-0.026, 6.684, 10.177], [-4.215, 4.19, 10.27], [-4.169, 10.954, 10.326], [0.034, 4.162, 10.35], [2.09, 7.653, 11.171], [-6.231, 7.634, 11.24], [-2.174, 7.501, 11.245], [-2.084, 10.028, 11.405], [-2.109, 3.43, 11.434], [2.094, 3.4, 11.618], [-2.93, 6.965, 13.538], [-6.008, 6.778, 13.548], [2.184, 7.318, 13.564], [-2.594, 3.694, 14.042], [-1.848, 10.01, 14.062], [-0.167, 5.784, 14.057], [-5.418, 11.14, 14.074], [0.363, 2.335, 14.078], [0.855, 4.132, 15.68], [-1.45, 2.293, 15.741], [-1.833, 5.332, 15.75], [-4.163, 3.5, 15.78], [-2.574, 11.552, 15.803], [-4.844, 9.67, 15.875], [0.467, 7.174, 15.871], [-7.132, 7.827, 15.887], [-2.208, 8.471, 15.895], [3.141, 5.966, 15.893], [-4.486, 6.623, 15.904], [-0.813, 3.93, 16.906], [-3.482, 5.14, 16.954], [1.071, 8.874, 16.954], [1.463, 5.772, 16.963], [-6.497, 9.478, 16.971], [-1.204, 6.994, 16.973], [-0.443, 0.864, 16.996], [-4.221, 11.3, 17.02], [-3.847, 8.229, 17.042], [-1.593, 10.101, 17.052], [-6.13, 6.375, 17.058], [-2.469, 3.718, 18.086], [-0.202, 5.552, 18.1], [0.171, 2.511, 18.105], [2.436, 4.337, 18.128], [2.076, 7.43, 18.137], [-0.562, 8.64, 18.143], [-5.115, 4.944, 18.151], [-2.836, 6.78, 18.15], [-3.616, 12.958, 18.162], [-3.237, 9.879, 18.168], [-5.506, 8.032, 18.168], [-2.235, 8.429, 20.382], [-2.622, 11.521, 20.387], [3.051, 5.978, 20.379], [0.408, 7.202, 20.371], [-4.514, 6.586, 20.386], [-7.186, 7.836, 20.379], [-1.489, 2.289, 20.363], [-4.125, 3.504, 20.372], [-4.91, 9.679, 20.385], [0.781, 4.13, 20.367], [-1.86, 5.345, 20.367], [-3.231, 9.876, 22.611], [-3.611, 12.959, 22.608], [2.077, 7.416, 22.606], [-0.576, 8.645, 22.608], [-5.507, 8.029, 22.608], [0.18, 2.486, 22.608], [-2.472, 3.716, 22.609], [-5.126, 4.947, 22.611], [2.454, 4.334, 22.611], [-0.197, 5.565, 22.608], [-2.85, 6.795, 22.608], [-1.579, 10.086, 23.766], [-6.129, 6.389, 23.766], [-0.442, 0.846, 23.765], [1.076, 8.855, 23.766], [-3.854, 8.237, 23.766], [-6.508, 9.471, 23.766], [-0.82, 3.926, 23.766], [-3.474, 5.157, 23.767], [-4.234, 11.319, 23.766], [1.454, 5.776, 23.766], [-1.199, 7.006, 23.766], [-2.199, 8.445, 24.925], [-2.579, 11.526, 24.926], [3.108, 5.982, 24.925], [0.455, 7.214, 24.925], [-4.474, 6.597, 24.925], [-7.128, 7.83, 24.925], [-1.441, 2.285, 24.925], [-4.095, 3.516, 24.926], [-4.854, 9.678, 24.926], [0.833, 4.134, 24.926], [-1.82, 5.365, 24.926], [-3.186, 9.89, 27.155], [-3.565, 12.972, 27.155], [2.123, 7.426, 27.154], [-0.531, 8.658, 27.154], [-5.461, 8.042, 27.155], [0.227, 2.497, 27.155], [-2.427, 3.729, 27.155], [-5.081, 4.961, 27.155], [2.501, 4.346, 27.154], [-0.152, 5.578, 27.154], [-2.806, 6.809, 27.155], [-2.204, 8.447, 29.386], [-2.584, 11.528, 29.386], [3.103, 5.984, 29.386], [0.45, 7.215, 29.386], [-4.479, 6.598, 29.387], [-7.134, 7.832, 29.387], [-1.446, 2.286, 29.386], [-4.099, 3.518, 29.386], [-4.859, 9.68, 29.386], [0.828, 4.135, 29.386], [-1.824, 5.366, 29.386], [-1.583, 10.09, 30.544], [-6.134, 6.394, 30.545], [-0.447, 0.85, 30.545], [1.072, 8.858, 30.544], [-3.858, 8.241, 30.544], [-6.513, 9.476, 30.545], [-0.825, 3.93, 30.545], [-3.478, 5.16, 30.545], [-4.239, 11.324, 30.544], [1.449, 5.779, 30.545], [-1.203, 7.009, 30.544], [-3.238, 9.884, 31.702], [-3.62, 12.966, 31.703], [2.069, 7.42, 31.706], [-0.581, 8.649, 31.702], [-5.514, 8.037, 31.702], [0.173, 2.493, 31.705], [-2.477, 3.72, 31.705], [-5.132, 4.953, 31.703], [2.447, 4.341, 31.704], [-0.203, 5.571, 31.706], [-2.856, 6.802, 31.703], [-2.233, 8.441, 33.924], [-2.637, 11.527, 33.915], [3.037, 5.984, 33.942], [0.405, 7.203, 33.952], [-4.517, 6.601, 33.916], [-7.192, 7.842, 33.929], [-1.495, 2.272, 33.947], [-4.131, 3.489, 33.931], [-4.915, 9.694, 33.925], [0.776, 4.136, 33.951], [-1.854, 5.351, 33.938]]}, "structure_relaxed_in_r2scan": {"lattice_angstrom": [[4.17, 6.778, 0.0], [-8.341, 6.778, 0.0], [4.113, 0.014, 51.082]], "species": ["Ti", "Ti", "Ti", "Ti", "Ti", "Ti", "Ti", "Ti", "Ti", "Ti", "Ti", "N", "N", "N", "N", "N", "N", "N", "N", "N", "N", "N", "Ti", "Ti", "Ti", "Ti", "Ti", "Ti", "Ti", "Ti", "Ti", "Ti", "Ti", "S", "S", "S", "S", "S", "S", "Cd", "Cd", "Cd", "Cd", "Cd", "Cd", "S", "S", "S", "Cd", "Cd", "S", "Cd", "S", "Cd", "S", "Cd", "S", "Cd", "S", "Cd", "S", "Cd", "S", "Cd", "S", "Cd", "S", "Cd", "S", "Cd", "S", "Cd", "S", "Cd", "S", "Cd", "S", "Cd", "S", "Cd", "S", "Cd", "S", "Cd", "S", "Cd", "S", "Cd", "S", "Cd", "S", "Cd", "S", "Cd", "S", "Cd", "S", "S", "S", "Cd", "S", "Cd", "Cd", "Cd", "Cd", "Cd", "S", "S", "S", "S", "S", "S", "Cd", "Cd", "Cd", "Cd", "Cd", "Cd", "S", "S", "S", "S", "S", "Ti", "Ti", "Ti", "Ti", "Ti", "Ti", "Ti", "Ti", "Ti", "Ti", "Ti", "N", "N", "N", "N", "N", "N", "N", "N", "N", "N", "N", "Ti", "Ti", "Ti", "Ti", "Ti", "Ti", "Ti", "Ti", "Ti", "Ti", "Ti", "Al", "Al", "Al", "Al", "Al", "Al", "Al", "Al", "Al", "Al", "Al", "Ti", "Ti", "Ti", "Ti", "Ti", "Ti", "Ti", "Ti", "Ti", "Ti", "Ti", "N", "N", "N", "N", "N", "N", "N", "N", "N", "N", "N", "Ti", "Ti", "Ti", "Ti", "Ti", "Ti", "Ti", "Ti", "Ti", "Ti", "Ti", "Al", "Al", "Al", "Al", "Al", "Al", "Al", "Al", "Al", "Al", "Al", "Ti", "Ti", "Ti", "Ti", "Ti", "Ti", "Ti", "Ti", "Ti", "Ti", "Ti", "N", "N", "N", "N", "N", "N", "N", "N", "N", "N", "N", "Ti", "Ti", "Ti", "Ti", "Ti", "Ti", "Ti", "Ti", "Ti", "Ti", "Ti", "Al", "Al", "Al", "Al", "Al", "Al", "Al", "Al", "Al", "Al", "Al"], "cartesian_positions_angstrom": [[-5.048, 11.705, -14.928], [1.027, 3.125, -14.898], [-1.284, 1.278, -14.911], [-6.932, 6.807, -14.931], [0.616, 6.18, -14.861], [-2.389, 10.475, -14.874], [-4.659, 8.623, -14.859], [0.252, 9.267, -14.851], [-1.643, 4.349, -14.826], [-4.291, 5.577, -14.848], [-2.033, 7.399, -14.824], [-3.402, 11.93, -13.798], [0.396, 1.499, -13.811], [2.314, 6.387, -13.766], [-5.658, 10.078, -13.727], [0.027, 4.534, -13.684], [-2.243, 2.702, -13.694], [-0.359, 7.607, -13.667], [-0.765, 10.701, -13.682], [-5.313, 7.003, -13.704], [-3.025, 8.834, -13.674], [-2.652, 5.77, -13.647], [4.0, 6.639, -12.715], [1.724, 4.811, -12.568], [-6.309, 8.482, -12.58], [-0.548, 2.863, -12.558], [1.315, 7.803, -12.552], [-5.963, 5.346, -12.571], [-4.017, 10.303, -12.548], [-3.304, 4.12, -12.512], [-1.36, 8.994, -12.502], [-0.968, 5.972, -12.465], [-3.695, 7.195, -12.44], [0.819, 6.108, -10.846], [0.44, 9.248, -10.836], [-4.451, 5.541, -10.805], [-4.774, 8.713, -10.807], [-4.551, 11.961, -10.885], [-2.002, 7.375, -10.755], [-0.803, 1.158, -10.218], [-1.628, 4.149, -10.142], [-2.266, 10.392, -10.18], [1.279, 3.198, -10.12], [2.059, 6.862, -8.07], [-2.047, 6.974, -8.023], [1.959, 4.211, -7.864], [-2.167, 10.896, -7.74], [-2.078, 4.434, -7.703], [-6.277, 6.6, -7.45], [-4.125, 3.377, -6.643], [0.011, 7.631, -6.671], [-4.37, 10.165, -6.617], [-4.145, 7.62, -6.682], [-0.032, 3.381, -6.592], [-0.015, 0.829, -6.557], [0.0, 6.781, -4.214], [0.0, 4.226, -4.214], [-4.17, 6.781, -4.214], [-4.17, 4.226, -4.214], [0.0, 0.003, -4.214], [-4.17, 11.004, -4.214], [-2.085, 3.392, -3.01], [2.085, 7.615, -3.01], [-2.085, 10.169, -3.01], [-2.085, 7.615, -3.01], [2.085, 3.392, -3.01], [-6.256, 7.615, -3.01], [2.085, 6.781, -0.602], [2.085, 4.226, -0.602], [-2.085, 6.781, -0.602], [-2.085, 4.226, -0.602], [-6.256, 6.781, -0.602], [-2.085, 11.004, -0.602], [0.0, 3.392, 0.602], [0.0, 0.837, 0.602], [-4.17, 3.392, 0.602], [0.0, 7.615, 0.602], [-4.17, 10.169, 0.602], [-4.17, 7.615, 0.602], [0.0, 0.003, 3.01], [-4.17, 11.004, 3.01], [0.0, 6.781, 3.01], [0.0, 4.226, 3.01], [-4.17, 6.781, 3.01], [-4.17, 4.226, 3.01], [2.085, 3.392, 4.214], [-6.256, 7.615, 4.214], [-2.085, 3.392, 4.214], [2.085, 7.615, 4.214], [-2.085, 10.169, 4.214], [-2.085, 7.615, 4.214], [-6.29, 6.726, 6.574], [-2.111, 10.964, 6.651], [2.056, 6.752, 6.599], [2.061, 4.203, 6.648], [-2.082, 6.719, 6.58], [-2.092, 4.174, 6.663], [-4.189, 7.624, 7.663], [-0.014, 0.809, 7.755], [-0.023, 10.112, 7.844], [-0.029, 7.568, 7.793], [0.002, 3.356, 7.893], [-4.203, 10.168, 7.888], [-4.248, 6.728, 9.988], [-8.33, 6.696, 10.124], [-0.036, 6.693, 10.187], [-4.248, 4.194, 10.265], [-4.236, 10.943, 10.335], [0.027, 4.174, 10.338], [2.078, 7.695, 11.127], [-6.256, 7.597, 11.237], [-2.188, 7.511, 11.222], [-2.132, 10.042, 11.432], [-2.119, 3.471, 11.46], [2.035, 3.352, 11.717], [-2.992, 6.949, 13.534], [-5.981, 6.702, 13.568], [2.21, 7.321, 13.542], [-2.598, 3.683, 14.029], [-2.009, 10.026, 14.073], [-0.172, 5.818, 14.061], [-5.466, 11.152, 14.061], [0.37, 2.337, 14.074], [0.899, 4.134, 15.716], [-1.411, 2.316, 15.754], [-1.797, 5.35, 15.764], [-4.146, 3.519, 15.792], [-2.523, 11.594, 15.822], [-4.791, 9.674, 15.841], [0.472, 7.205, 15.874], [-7.1, 7.831, 15.878], [-2.155, 8.478, 15.903], [3.183, 5.978, 15.876], [-4.461, 6.639, 15.928], [-0.798, 3.946, 16.922], [-3.469, 5.158, 16.954], [1.084, 8.896, 16.952], [1.488, 5.797, 16.958], [-6.461, 9.48, 16.967], [-1.176, 7.009, 16.999], [-0.416, 0.876, 16.976], [-4.197, 11.312, 16.997], [-3.81, 8.245, 17.032], [-1.576, 10.112, 17.059], [-6.097, 6.407, 17.058], [-2.458, 3.728, 18.107], [-0.172, 5.561, 18.115], [0.194, 2.518, 18.115], [2.456, 4.356, 18.135], [2.106, 7.456, 18.146], [-0.546, 8.664, 18.173], [-5.103, 4.951, 18.178], [-2.811, 6.798, 18.17], [-3.595, 12.973, 18.174], [-3.235, 9.902, 18.185], [-5.481, 8.055, 18.184], [-2.286, 8.443, 20.396], [-2.655, 11.519, 20.402], [3.012, 5.976, 20.385], [0.369, 7.202, 20.38], [-4.55, 6.583, 20.397], [-7.227, 7.839, 20.386], [-1.527, 2.29, 20.372], [-4.162, 3.508, 20.391], [-4.948, 9.696, 20.402], [0.752, 4.125, 20.377], [-1.89, 5.339, 20.378], [-3.215, 9.893, 22.627], [-3.595, 12.976, 22.62], [2.095, 7.432, 22.616], [-0.561, 8.66, 22.62], [-5.491, 8.043, 22.62], [0.198, 2.501, 22.62], [-2.455, 3.733, 22.623], [-5.11, 4.963, 22.622], [2.47, 4.351, 22.627], [-0.18, 5.582, 22.621], [-2.832, 6.81, 22.619], [-1.558, 10.094, 23.785], [-6.109, 6.398, 23.784], [-0.422, 0.855, 23.782], [1.095, 8.863, 23.784], [-3.834, 8.246, 23.784], [-6.488, 9.479, 23.785], [-0.799, 3.934, 23.784], [-3.453, 5.165, 23.785], [-4.214, 11.328, 23.786], [1.474, 5.786, 23.784], [-1.178, 7.014, 23.785], [-2.177, 8.449, 24.948], [-2.558, 11.532, 24.95], [3.13, 5.988, 24.949], [0.478, 7.218, 24.948], [-4.452, 6.6, 24.946], [-7.106, 7.833, 24.95], [-1.418, 2.289, 24.948], [-4.074, 3.521, 24.948], [-4.833, 9.682, 24.951], [0.856, 4.138, 24.949], [-1.798, 5.369, 24.948], [-3.108, 9.902, 27.18], [-3.489, 12.985, 27.18], [2.2, 7.44, 27.18], [-0.454, 8.67, 27.181], [-5.383, 8.053, 27.18], [0.306, 2.51, 27.181], [-2.35, 3.744, 27.18], [-5.004, 4.974, 27.18], [2.579, 4.361, 27.18], [-0.076, 5.593, 27.181], [-2.731, 6.822, 27.18], [-2.179, 8.448, 29.41], [-2.557, 11.528, 29.41], [3.13, 5.985, 29.411], [0.478, 7.216, 29.414], [-4.454, 6.601, 29.411], [-7.106, 7.833, 29.411], [-1.419, 2.288, 29.413], [-4.074, 3.519, 29.412], [-4.832, 9.682, 29.408], [0.857, 4.137, 29.412], [-1.799, 5.367, 29.413], [-1.56, 10.093, 30.574], [-6.109, 6.398, 30.576], [-0.423, 0.854, 30.577], [1.096, 8.86, 30.577], [-3.835, 8.246, 30.575], [-6.489, 9.48, 30.576], [-0.8, 3.933, 30.576], [-3.454, 5.164, 30.575], [-4.215, 11.328, 30.575], [1.474, 5.783, 30.579], [-1.179, 7.012, 30.575], [-3.217, 9.894, 31.736], [-3.596, 12.975, 31.736], [2.094, 7.428, 31.743], [-0.562, 8.659, 31.736], [-5.492, 8.046, 31.738], [0.197, 2.502, 31.741], [-2.455, 3.729, 31.74], [-5.109, 4.964, 31.738], [2.471, 4.348, 31.741], [-0.181, 5.579, 31.743], [-2.836, 6.81, 31.739], [-2.273, 8.453, 33.958], [-2.67, 11.533, 33.955], [3.012, 5.97, 33.99], [0.372, 7.2, 33.985], [-4.56, 6.596, 33.951], [-7.229, 7.83, 33.971], [-1.522, 2.26, 33.988], [-4.169, 3.488, 33.965], [-4.944, 9.697, 33.973], [0.754, 4.125, 33.991], [-1.894, 5.341, 33.97]]}}], "notes_on_the_results": {"notes": ["in cells 1 and 2 the two interfaces together are rich in the semiconductor's anions, as the search could choose among a face's endings and add atoms; a real contact with fewer to draw on could have another barrier", "at electron barriers under 0.18 eV the Fermi level is inside r²SCAN's own conduction band, whose electrons may hold the barrier up", "a negative interface energy may mean that the two crystals gain by reacting, or may come from where a free chemical potential was put in its range. The barrier is that of the arrangements found, and another search could give a different one", "the search could add or remove atoms at the chemical potentials given, as if from a reservoir, and the interface energy includes what that gained; had the two crystals been their only source, with pure elements left over, the same cells would give 0.90 J/m², or less if those elements reacted in turn", "the calculated gap is 0.2 to 0.4 eV narrower than the measured one"]}, "run_times": ["structure search with the learned potential PET-MAD, 2 runs (164 to 255 atoms): 805 to 947 s each on 16 vCPUs (AMD EPYC, Intel Xeon).", "r²SCAN relaxation in our DFT code (164 atoms): 225 s on 16 vCPUs (AMD EPYC).", "r²SCAN single point in our DFT code (164 atoms): 877 s on 16 vCPUs (AMD EPYC).", "r²SCAN relaxation in our DFT code (255 atoms): 742 s on 60 vCPUs (AMD EPYC).", "r²SCAN single point in our DFT code (255 atoms): 532 s on 60 vCPUs (AMD EPYC)."]}